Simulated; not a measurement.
{"formula": "La3Au3Bi4", "space_group": "I-43d", "property": "surface energy and band edges", "of": {"face": "(2 1 1)", "terminations": ["Bi, with La at 0.53 Å beneath it as cut", "Au, with Bi at 0.11 Å beneath it as cut"]}, "method": {"name": "r²SCAN+rVV10 on a slab, with HSE06 for the band edges that are marked so", "program": "dft", "known_error": "In our tests on ten faces, ionisation energies were on average 0.4 eV off in HSE06 and 0.8 in r²SCAN, and up to 1.1 and 1.7 too low (MgO), and seven faces' affinities 0.3 and 0.4 eV off on average, and up to 0.9 and 1.2; the surface energy is untested."}, "notes": ["The band edges given are the crystal's own.", "The surface stress is rough: in our test on one face of a metal, it went from 0.8 to 1.9 N/m with the mesh and the thickness.", "The cut breaks 15.3 La–Bi (3.53 to 3.62 Å), 6.1 Au–Bi (2.91 Å) and 6.1 La–Au (3.16 Å) bonds per nm², for the two new faces together.", "The slab's two sides differ, so its energy and stress are their means, and any pair of numbers is in the order of the terminations.", "The slab is bare and stoichiometric. A learned potential (PET-OMat) chose its cut and starting positions, from which r²SCAN+rVV10 relaxed it, with its middle held. A reconstruction may have been missed.", "The remaining notes are on the crystal's structure and ground state.", "The ground state's band edges weren't searched for again with spin–orbit coupling, so its gap with that may be too wide. The ground state's two gaps alone don't show whether spin–orbit coupling has inverted the bands.", "Without spin–orbit coupling, the gap in r²SCAN+rVV10 of a compound of Pb, Bi or Po can be far wider than the real one, as it is in PbTe and Bi₂Te₃.", "With spin–orbit coupling a gap in r²SCAN+rVV10 is usually too narrow, unless the bands are inverted, so it needn't be nearer the real one than the gap without."], "caution": "Some of these results are doubtful; see the notes after them.", "structure": {"cell": {"a": 10.334}, "sites": [["La", "12a", 0.375, 0, 0.25], ["Au", "12b", 0.875, 0, 0.25], ["Bi", "16c", 0.0874, 0.0874, 0.0874]], "relaxed_in": "r²SCAN+rVV10", "starting_structure": "a calculated one from the Materials Project", "slab": {"atoms": 100, "thickness_A": 21.1, "surface_cell": {"a": 8.95, "b": 14.61, "gamma": 90.0}}}, "values": {"mean_surface_energy_J_per_m2": 1.06, "ionisation_energy_eV": [4.15, 4.7], "electron_affinity_eV": [3.55, 4.11], "ionisation_energy_hse06_eV": [4.19, 4.71], "electron_affinity_hse06_eV": [3.41, 3.94], "work_function_eV": [3.81, 4.36], "mean_tensile_surface_stress_averaged_over_directions_N_per_m": 1.0, "outer_atoms_move_out_from_slab_middle_A": [{"Bi": 0.01}, {"Au": -0.35}]}, "ground_state": {"method": "r²SCAN+rVV10", "program": "dft", "energy_above_hull_meV_per_atom": 0, "magnetic_order": "none"}, "notes_on_the_results": {"notes": ["The slab has no gap, because its faces have states of their own or charge passes between them. Moments or a larger reconstruction could open a gap and lower the energy.", "HSE06 was run on a mesh that is coarse for a slab with no gap, so its band edges are less sure.", "The values leave out spin–orbit coupling, which takes the crystal's gap from 0.59 to 0.39 eV, and can move both band edges. If it inverts the bands, the real face may have states that cross the gap.", "Another cut of this face, which the learned potential puts about as low or lower, wasn't calculated to the end or failed a check."]}, "run_times": {"this_property": ["The learned potential PET-OMat, first guess at the structure, which DFT may not use (20 atoms): 7 s on 4 vCPUs (AMD EPYC).", "The learned potential PET-OMat, screening and relaxations of candidate slabs, 3 runs (at most 128 atoms): from 74 s (1 face) to 2.3 min (7 faces) on 16 vCPUs, summing to 5.5 min.", "r²SCAN+rVV10 single point, 26 runs: from 17 s (40 atoms, 9 k-points, cell with vacuum) to 11 min (100 atoms, 28 k-points, cell with vacuum) on 16 vCPUs, summing to 95 min.", "r²SCAN+rVV10 single point, 3 runs (20 atoms): from 33 s (64 k-points) to 49 s (80 k-points) on 4 vCPUs (AMD EPYC), summing to 2.0 min.", "r²SCAN+rVV10 relaxation in a fixed cell, 15 runs (cell with vacuum): from 52 s (40 atoms, 9 k-points, 7 steps) to 10 min (100 atoms, 15 k-points, 5 steps) on 16 vCPUs, summing to 51 min.", "HSE06 single point with band energies (20 atoms, 3×3×3 k-mesh, bands at 3 k-points): 1.8 min on 16 vCPUs (AMD EPYC).", "r²SCAN+rVV10 single point with band energies, 2 runs (20 atoms, bands at 1 k-point): 11 s (3×3×3 k-mesh) and 32 s (32 k-points) on 4 vCPUs.", "r²SCAN+rVV10 single point with band energies (60 atoms, 49 k-points, bands at 20 k-points, cell with vacuum): 9.7 min on 16 vCPUs (Intel Xeon).", "HSE06 single point, 5 runs (cell with vacuum): from 1.8 min (40 atoms, 4 k-points) to 9.9 min (40 atoms, 9 k-points) on 16 vCPUs, summing to 24 min.", "Together these used 50 vCPU-hours.", "These runs were for 6 cuts of its faces together."]}}